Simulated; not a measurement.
{"formula": "MgZnSe2", "space_group": "Pmn2_1", "property": "point defect", "of": {"defect": "Zn vacancy"}, "method": {"name": "r²SCAN+rVV10 supercell at one k-point, searched from several starting structures in PBEsol, corrected for its size, and set against HSE06's band edges", "program": "VASP 6.6.1, with our DFT code for the band edges and the permittivity, and pydefect 0.10.1 for the correction", "known_error": "This sort of defect wasn't checked systematically, but donors' levels deeper than 0.1 eV were 0.4 eV from measured ones on average, and anion vacancies' 0.6 eV, and localised holes were up to 0.8 eV too deep; formation energies were 0.5 eV off for Schottky and Frenkel pairs, nearly all in halides, and a like calculation of neutral oxygen vacancies was 0.8 eV off."}, "notes": ["Charges from +4 to −2 were calculated, in a supercell of 48 atoms whose images lie 9.8 Å apart. There, at one mean-value k-point, away from Γ, VASP relaxed 48 defect structures with PBEsol, and then, with r²SCAN+rVV10, the best at each charge that the defect held. A relaxation stops, often at its first step in the second functional, once it is predicted to gain under 4 meV more in the first or 8 meV in the second, and that gain is counted. One that runs out of steps may have up to 50 meV left. The size correction (after Kumagai and Oba) uses a static permittivity of 7.6 to 8.2 by axis.", "At a charge of 0 or above, the vacancy's holes can bond the anions around it in many ways. So further starting structures brought those anions together, or moved one towards the empty site. The most promising new structures, if any, were also relaxed in r²SCAN+rVV10, and count where it finds them clearly lower. A still lower one isn't ruled out.", "The remaining notes are on the crystal's structure and ground state.", "The gap in r²SCAN+rVV10 is typically 20 to 30% too narrow, by our tests."], "caution": "Some of these results are doubtful; see the notes after them.", "structure": {"cell": {"a": 4.079, "b": 7.131, "c": 6.657}, "sites": [["Mg", "2a", 0, 0.0864, 0], ["Zn", "2a", 0, 0.4209, 0.499], ["Se", "2a", 0, 0.0958, 0.6168], ["Se", "2a", 0, 0.4262, 0.129]], "relaxed_in": "r²SCAN+rVV10", "starting_structure": "a calculated one from the Alexandria database"}, "values": {"host_band_gap_eV": 3.01, "stable_charges": [2, -1, -2], "transition_levels": [{"charges": "+2/-1", "above_valence_band_eV": null, "below_conduction_band_eV": null}, {"charges": "-1/-2", "above_valence_band_eV": 1.55, "below_conduction_band_eV": 1.46, "kind": "hole localised at the defect"}], "formation_energy_with_fermi_level_at_valence_band_top_eV": {"+3": 1.64, "+2": 1.35, "0": 2.65, "-1": 2.93, "-2": 4.47}, "formation_energy_with_fermi_level_in_mid_gap_eV": 1.42, "growth_for_these_energies": {"favours_the_defect": "most", "chemical_potentials_from_elements_at_0_K_eV": {"Zn": -1.59}, "in_equilibrium_with": ["the phases into which the crystal would decompose, in its place", "solid MgSe from the Materials Project", "solid ZnSe from the Materials Project", "solid MgSe₂ from the Materials Project"]}, "opposite_growth": {"chemical_potentials_from_elements_at_0_K_eV": {"Zn": 0.0}, "in_equilibrium_with": ["the phases into which the crystal would decompose, in its place", "elemental Zn"], "adds_to_formation_energy_eV": 1.59}, "unpaired_electrons": {"+2": 0, "-1": 1, "-2": 0}, "capture_of_a_carrier": {"charge_before": -1, "captures": "electron", "zero_phonon_line_eV": 1.46, "relaxation_energy_eV": 0.48, "mean_phonon_energy_meV": 30, "huang_rhys_factor": 16.2, "classical_barrier_to_nonradiative_capture_eV": 0.49, "emission_peak_if_radiative_eV": 0.98, "emission_width_at_300_K_eV": 0.39}}, "ground_state": {"method": "r²SCAN+rVV10", "program": "our DFT code", "energy_above_hull_meV_per_atom": 27, "magnetic_order": "none"}, "notes_on_the_results": {"notes": ["Aligned by the mean electrostatic potential, HSE06's valence-band top lies 0.34 eV below r²SCAN+rVV10's, and its conduction-band bottom 0.18 eV above r²SCAN+rVV10's, whose gap is 2.50 eV with the supercell's settings. Unless it is said below, a deep level stays put while those edges move, so its depth changes by that edge's shift.", "The level (+2/−1) isn't settled, since if the localised hole comes out too deep, it comes out too near the valence band. The crossing (+2/−2) doesn't depend on that, and lies 0.78 eV above the valence-band top. At the level (−1/−2) the hole is localised on a single Se (one with 3 Mg neighbours). Its energy is taken from the orbital that it empties, in the distorted cell with that orbital filled, since r²SCAN would spread it out, and moves with the valence-band top from r²SCAN to HSE06.", "At a charge of −2, its 4 nearest Se (at first 2.46 Å away) move about 0.05 Å inwards. At a charge of +2, one Se atom nearby moves 3.1 Å, into the empty site, and then has 3 Se at 2.56 Å. At a charge of −1 the defect has the localised hole. 73% of its orbital is on one Se. The Se's 3 bonds to Mg, of 2.47 Å, lengthen by 0.11 Å. The Se moves 0.28 Å relative to those neighbours.", "At a charge of 0 it or the atoms near it can rearrange, but the best such structure that was found misses being stable by 0.25 eV where it comes nearest: one Se atom nearby moves 1.0 Å towards the site, and then has 1 Se at 2.43 Å, 1 Zn at 2.52 Å and 1 Mg at 2.66 Å, while one other Se atom moves 0.6 Å.", "These energies put the crystal 27 meV per atom above its competing phases of other formulas, which is within the functional's error, so it is taken as level with them, which narrows the chemical potentials' range or fixes them.", "At a charge of −1 the defect can capture an electron from the conduction-band bottom, which frees 1.46 eV. The atoms then move, by 4.0 amu^½ Å in mass-weighted distance, and give 0.48 eV to phonons, so the emission peaks at 0.98 eV. Of that relaxation, 0.12 eV is the correction for the cell's size, mostly for the ions' polarisation beyond it. The motion and its forces are only those within the cell. By the forces that set off that motion, the phonons' mean energy is 30 meV, and so the Huang–Rhys factor is 16. That makes the band 0.28 eV wide at half its height in the cold, and 0.39 eV at 300 K. The two states' parabolas cross 0.49 eV up, which is the classical barrier to capture without light. Any error in HSE06's gap passes into these energies. Stiff modes rule the phonons' mean energy, so the Huang–Rhys factor is a lower bound. In our tests in GaN, this method's emission peaks were 0.15 to 0.9 eV too low.", "These numbers aren't settled, and are only for information. Counted from the valence-band top, the runs put the level (+2/−1) at 0.53 eV.", "With the Fermi level at the valence-band top, the formation energy is 2.43 eV at a charge of +4. By these runs that charge is never stable, and in a larger cell the defect may not keep it.", "With the Fermi level less than 0.77 eV below the conduction-band bottom its energy is below zero, so it would form until it had pushed the Fermi level back.", "The size correction reaches 1.5 eV, so the energy at a charge of +3 is less sure. At a charge of +2 it has in effect become Se on Zn's site beside a vacancy of Se. No barrier to that change was calculated, so a plain vacancy may persist, with other levels. Only the nearest neighbours are listed, so longer bonds may be left out. HSE06 often makes so wide a gap too narrow, by a few tenths of an eV or, in the widest, by over 2 eV, so levels may lie further from one edge or both than is given, and one just inside the true gap may be missed. The edges' error also passes into the formation energies of charged states, and of those with a shallow or localised carrier.", "Another form of this crystal is 3 meV per atom lower, so this one may be unstable to a distortion that this supercell can't hold."]}, "run_times": {"this_property": ["Our DFT code, r²SCAN single point, 2 runs (8 atoms): 9 s (54 k-points) and 15 s (192 k-points) on 4 vCPUs (AMD EPYC).", "Our DFT code, r²SCAN single point with band energies, 3 runs (8 atoms): from 8 s (54 k-points, bands at 4 k-points) to 15 s (108 k-points, bands at 4 k-points) on 4 vCPUs (AMD EPYC), summing to 37 s.", "Our DFT code, HSE06 single point (8 atoms, 54 k-points): 28 s on 16 vCPUs (AMD EPYC).", "Our DFT code, r²SCAN DFPT Γ-point phonons, permittivity and Born charges with their ground state (8 atoms, 90 k-points, further k-points of its own for the field's response): 63 s on 16 vCPUs (AMD EPYC).", "pydefect, finite-size charge corrections, 53 runs: 2 to 5 s each on 4 vCPUs (AMD EPYC), summing to 2.4 min.", "Its runs, timed or not, include those on the perfect crystal, and any on an element, but not those behind its hull of competing phases."]}}